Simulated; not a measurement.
{"formula": "NbFeB3", "space_group": "Cmcm", "property": "plasma frequency and Fermi velocity", "method": {"name": "r²SCAN", "program": "The DFT code and BoltzTraP2 26.3.1", "known_error": "In our tests on 28 metals, its plasma frequencies missed the measured ones by 13% in the median and were mostly too high, most of all in the magnets Fe and FeSn, at 1.7 and 2.6 times the measured."}, "notes": ["BoltzTraP2 interpolated the bands from 828 irreducible k-points. The sums over the Fermi surface are at 300 K, without spin–orbit coupling, averaged over magnetic domains. The plasma frequency is Drude's, unscreened. All electrons are taken to have one mean free path λ, which isn't calculated. Correlations that make electrons heavier are left out.", "These are the figures of the magnetic order that is given, and can change much with that order.", "The remaining notes are on the crystal's structure and ground state.", "r²SCAN puts the magnetic metals Cr, Fe and Co too low in energy beside many of their compounds, so one that has been made can seem unstable, most of all where that element is among its competing phases.", "r²SCAN can give a metal moments that are too large, or that the real one lacks, and can choose the wrong order."], "caution": "The crystal's structure or ground state is in some doubt; see the notes after the results.", "values": {"plasma_frequency_eV": 3.19, "rms_fermi_velocity_1e5_m_per_s": 3.33, "resistivity_times_mean_free_path_1e-16_ohm_m2": 17.4, "lowest_plasma_frequency_eV": 2.68, "highest_plasma_frequency_eV": 3.86, "resistivity_times_mean_free_path_along_best_axis_1e-16_ohm_m2": 12.4, "resistivity_times_mean_free_path_along_worst_axis_1e-16_ohm_m2": 23.0}, "structure": {"cell": {"a": 3.232, "b": 18.007, "c": 3.032}, "sites": [["Nb", "4c", 0, 0.0756, 0.25], ["Fe", "4c", 0, 0.7959, 0.25], ["B", "4c", 0, 0.3721, 0.25], ["B", "4c", 0, 0.4745, 0.25], ["B", "4c", 0, 0.6806, 0.25]], "relaxed_in": "r²SCAN", "starting_structure": "a calculated one, made by putting other elements into a structure from the Materials Project or the Crystallography Open Database and relaxing it with the learned potential PET-OMat"}, "ground_state": {"method": "r²SCAN", "program": "dft", "energy_above_hull_meV_per_atom": 24, "magnetic_order": "antiferromagnetic"}, "notes_on_the_results": {"notes": ["The plasma frequency is 3.86 eV along c, 2.89 along a and 2.68 along b, with a root mean square of 3.19. On their own k-mesh, these sums have 0.31 states per eV and atom at the Fermi level.", "The resistivity times λ is 12.4 × 10⁻¹⁶ Ω m² along c, 20.7 along a and 23.0 along b, with a harmonic mean of 17.4.", "The remaining notes are on the crystal's structure and ground state.", "A non-collinear magnetic order, of which none was calculated, is likely to be lower.", "In its magnetic order, a distortion shifts atoms by up to 0.02 Å, which is averaged out in the structure that is given."]}, "run_times": {"this_property": ["r²SCAN single point with band energies, 6 runs (20 atoms, 480 k-points, spin-polarised): from 22 s (bands at 414 k-points) to 62 s (bands at 316 k-points) on 16 vCPUs, summing to 3.9 min.", "BoltzTraP2, band interpolation and Boltzmann transport, 3 runs (20 atoms, 12 bands): from 5 s (121 irreducible k-points) to 6 s (828 irreducible k-points) on 4 vCPUs (AMD EPYC), summing to 16 s.", "Together these used 64 vCPU-minutes."]}}